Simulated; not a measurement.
{"formula": "Pb5As3O9Cl", "space_group": "P6_3/m", "property": "core-level binding energy in X-ray photoemission", "of": {"line": "As 3d5/2"}, "method": {"name": "HSE06 without the valence electrons' spin–orbit coupling, with a core electron taken out of one atom in a supercell of 72 atoms, and the valence electrons relaxed (ΔSCF)", "program": "dft", "known_error": "In our tests without moments, this calculation in HSE06 put 15 measured lines of elements past Ti too low by 0.4 to 2.8 eV, so only differences between one element's crystals should be set against measurements."}, "notes": ["The hole leaves the supercell charged. The DFT code adds 0.37 eV for its periodic images, with the electrons' permittivity of 4.8 that it gives in r²SCAN.", "Counted from the valence band's top, an energy tells as much of that top as of the atom's charge, and a spectrum that is counted from the Fermi level would lie higher.", "The energies are the calculation's own, with no measured line to set their scale. In the supercell, the DFT code's search for a lower state of the electrons was off. Satellites, vibrations and surfaces are left out.", "The remaining notes are on the crystal's structure and ground state.", "The gap in r²SCAN is typically 20 to 30% too narrow, by our tests.", "With spin–orbit coupling a gap in r²SCAN is usually too narrow, so it needn't be nearer the real one than the gap without."], "caution": "The crystal's structure or ground state is in some doubt; see the notes after the results.", "values": {"binding_energy_from_the_valence_band_top_eV": 41.11, "counted_from": "the valence band's top"}, "structure": {"cell": {"a": 10.394, "c": 7.064}, "sites": [["Pb", "4f", "1/3", "2/3", 0.0105], ["Pb", "6h", 0.0387, 0.2666, 0.25], ["As", "6h", 0.0156, 0.6007, 0.25], ["O", "6h", 0.1493, 0.5365, 0.25], ["O", "12i", 0.0954, 0.7243, 0.0603], ["Cl", "2b", 0, 0, 0]], "relaxed_in": "r²SCAN", "starting_structure": "a measured one from the Crystallography Open Database"}, "ground_state": {"method": "r²SCAN", "program": "dft", "energy_above_hull_meV_per_atom": 0, "magnetic_order": "none"}, "notes_on_the_results": {"notes": ["The same calculation in plain r²SCAN gives 42.39 eV. Part of that difference is the core's own, and alike in all of the element's crystals.", "The remaining notes are on the crystal's structure and ground state.", "The ground state's band edges weren't searched for again with spin–orbit coupling, so its gap with that may be too wide."]}, "run_times": {"this_property": ["HSE06 single point (36 atoms, 16 k-points): 61 s on 16 vCPUs (AMD EPYC).", "r²SCAN DFPT permittivity and Born charges with their ground state (36 atoms, 36 k-points, further k-points of its own for the field's response): 50 s on 16 vCPUs (AMD EPYC).", "pydefect, image-charge correction: 2 s on 4 vCPUs (AMD EPYC).", "HSE06 ΔSCF core-level binding energy from a ground state and a spin-polarised core-hole run (72 atoms, 2×2×2 k-mesh): 47 min on 32 vCPUs (Intel Xeon).", "r²SCAN single point (36 atoms, 16 k-points): 22 s on 4 vCPUs (AMD EPYC).", "r²SCAN ΔSCF core-level binding energy from a ground state and a spin-polarised core-hole run (72 atoms, 2×2×2 k-mesh): 2.9 min on 16 vCPUs (AMD EPYC).", "Together these used 26 vCPU-hours."]}}